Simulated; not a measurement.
{"formula": "K2P3", "space_group": "Fmmm", "property": "quasiparticle band gap", "method": {"name": "G₀W₀ from r²SCAN, without phonons or spin–orbit coupling", "program": "dft", "known_error": "In our tests on 44 semiconductors without heavy atoms, none an oxide, G₀W₀ from r²SCAN missed the measured band gap by 0.15 eV on average, and was more often too wide."}, "notes": ["Excitons absorb light below this gap: by some tens of meV in a covalent semiconductor, by up to several tenths of an eV in an oxide, and by 1 to 4 eV where molecular ions or separate groups, such as NO₂⁻ or VO₄³⁻, hold them.", "The DFT code gives the quasiparticle levels, and our own scripts extrapolate them in plane waves and k-points and interpolate them onto a denser mesh of k-points.", "Coordinates of k are in the reciprocal axes of the conventional cell."], "caution": "Some of these results are doubtful; see the notes after them.", "values": {"band_gap_eV": 1.94, "gap_type": "direct", "valence_top_at": "zone-boundary point k = (0, 1, 0)", "conduction_bottom_at": "zone-boundary point k = (0, 1, 0)", "least_direct_gap_eV": 1.94, "numerical_error_eV": 0.05, "quasiparticle_weight_at_valence_top": 0.75, "quasiparticle_weight_at_conduction_bottom": 0.78, "gap_between_the_same_states_in_r²SCAN_eV": 0.91, "gap_between_the_same_states_with_bare_exchange_eV": 5.8}, "structure": {"cell": {"a": 8.529, "b": 9.279, "c": 14.135}, "sites": [["K", "8f", 0.25, 0.25, 0.25], ["K", "8h", 0, 0.2275, 0], ["P", "8i", 0, 0, 0.3467], ["P", "16n", 0.2184, 0, 0.4238]], "relaxed_in": "r²SCAN+rVV10", "starting_structure": "a calculated one from the Materials Project"}, "ground_state": {"method": "r²SCAN+rVV10", "program": "dft", "energy_above_hull_meV_per_atom": 0, "band_gap_eV": 0.87, "magnetic_order": "none"}, "notes_on_the_results": {"notes": ["G₀W₀ starts from r²SCAN without rVV10, whose gap on this structure is 0.91 eV.", "On 64 k-points, with the screening and the empty bands cut off at 100 eV, G₀W₀'s gap is an unconverged 1.89 eV. Extrapolating the mesh, from 27 and 64 points, changes that by 0.00 eV. Extrapolating the basis, by runs with harder PAW files and cutoffs of up to 260 eV on a coarser mesh, and by a remainder that is fitted to higher cutoffs in small cells, changes it by +0.05 eV. The numerical error is about ±0.05 eV, mostly from the basis.", "G₀W₀ more than doubles r²SCAN's gap, so it depends more than usual on that start. In our tests on 14 such crystals, a start from HSE06 gave 0.1 to 1.3 eV more, with a median of 0.45."]}, "run_times": {"this_property": ["G₀W₀@r²SCAN quasiparticle energies with their ground state, 4 runs (10 atoms): from 27 s (2 k-points, 668 bands, 100 eV screening cutoff) to 4.8 min (3×3×3 k-mesh, 668 bands, 100 eV screening cutoff) on 4 vCPUs (Intel Xeon), summing to 9.3 min.", "G₀W₀@r²SCAN quasiparticle energies with their ground state, 2 runs (10 atoms): 4.0 min (2 k-points, 2,695 bands, 260 eV screening cutoff) and 6.6 min (4×4×4 k-mesh, 668 bands, 100 eV screening cutoff) on 16 vCPUs (Intel Xeon).", "r²SCAN+rVV10 single point with band energies (10 atoms, 75 k-points, bands at 15 k-points): 13 s on 4 vCPUs (Intel Xeon).", "Together these used 3.5 vCPU-hours."]}}